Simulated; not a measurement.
{"formula": "Mg3Hf2Zr2", "space_group": "Cmmm", "property": "plasma frequency and Fermi velocity", "method": {"name": "r²SCAN", "program": "The DFT code and BoltzTraP2 26.3.1", "known_error": "In our tests on 28 metals, its plasma frequencies missed the measured ones by 13% in the median and were mostly too high, most of all in the magnets Fe and FeSn, at 1.7 and 2.6 times the measured."}, "notes": ["BoltzTraP2 interpolated the bands from 4209 irreducible k-points. The sums over the Fermi surface are at 300 K, without spin–orbit coupling. The plasma frequency is Drude's, unscreened. All electrons are taken to have one mean free path λ, which isn't calculated. Correlations that make electrons heavier are left out."], "structure": {"cell": {"a": 3.084, "b": 34.181, "c": 3.068}, "sites": [["Mg", "2a", 0, 0, 0], ["Mg", "4j", 0, 0.4305, 0.5], ["Hf", "4j", 0, 0.2926, 0.5], ["Zr", "4i", 0, 0.1436, 0]], "relaxed_in": "r²SCAN", "starting_structure": "a calculated one from the Alexandria database"}, "values": {"plasma_frequency_eV": 3.46, "rms_fermi_velocity_1e5_m_per_s": 5.25, "resistivity_times_mean_free_path_1e-16_ohm_m2": 24.8, "lowest_plasma_frequency_eV": 2.18, "highest_plasma_frequency_eV": 4.1, "resistivity_times_mean_free_path_along_best_axis_1e-16_ohm_m2": 17.7, "resistivity_times_mean_free_path_along_worst_axis_1e-16_ohm_m2": 61.8}, "ground_state": {"method": "r²SCAN", "program": "dft", "energy_above_hull_meV_per_atom": 72, "magnetic_order": "none"}, "notes_on_the_results": {"notes": ["The plasma frequency is 4.10 eV along c, 3.80 along a and 2.18 along b, with a root mean square of 3.46. On their own k-mesh, these sums have 0.38 states per eV and atom at the Fermi level.", "The resistivity times λ is 17.7 × 10⁻¹⁶ Ω m² along c, 20.8 along a and 61.8 along b, with a harmonic mean of 24.8."]}, "run_times": {"this_property": ["r²SCAN single point with band energies (7 atoms, 308 k-points, bands at 96 k-points): 21 s on 4 vCPUs (AMD EPYC).", "r²SCAN single point with band energies, 9 runs (7 atoms, 308 k-points): from 12 s (bands at 320 k-points) to 34 s (bands at 2,105 k-points) on 16 vCPUs (AMD EPYC), summing to 3.0 min.", "BoltzTraP2, band interpolation and Boltzmann transport, 4 runs (7 atoms, 6 bands): from 5 s (96 irreducible k-points) to 11 s (1,587 irreducible k-points) on 4 vCPUs (AMD EPYC), summing to 28 s.", "BoltzTraP2, band interpolation and Boltzmann transport (7 atoms, 6 bands, 4,209 irreducible k-points): 53 s on 32 vCPUs (AMD EPYC).", "Together these used 79 vCPU-minutes."]}}